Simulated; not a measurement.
{"formula": "Ca2CrO3(PO4)", "space_group": "Cm", "property": "electronic permittivity and Born charges", "method": {"name": "HSE06 perturbation theory, with the ions held, on the structure from r²SCAN+U (U = 1 eV on Cr), in its magnetic order", "program": "dft", "known_error": "In our tests of HSE06 on 15 magnetic insulators, beside four in which it gave no value or didn't finish, the electronic permittivity was typically 6% from the measured one, and no crystal's mean error was much over 10%, except in two compounds of Eu, whose values were 20 and 51% too high."}, "notes": ["The indices and the reflectance, at normal incidence, hold well below the gap and above the vibrations, and the polarisability is by Clausius and Mossotti's relation. A single permittivity is a mean over directions, and the single index and the reflectance follow from the mean electronic permittivity. The principal indices are listed lowest first, and the birefringence is their spread.", "Tensors have x along a and y in the plane of a and b, and a Born tensor is that of the atom at its site's listed position, with a row for each direction of the field. An element's sites are numbered in the structure's order.", "The structure's stability wasn't tested in HSE06.", "The remaining notes are on the crystal's structure and ground state.", "r²SCAN+U can choose the wrong magnetic order, or give one to a crystal that really has none."], "caution": "Some of these results are doubtful; see the notes after them.", "structure": {"cell": {"a": 7.051, "b": 9.156, "c": 4.79, "beta": 101.15}, "sites": [["Ca", "4b", 0, 0.1958, 0], ["Cr", "2a", 0.2874, 0, 0.5829], ["P", "2a", 0.7276, 0, 0.4124], ["O", "2a", 0.1395, 0, 0.2708], ["O", "2a", 0.5249, 0, 0.5069], ["O", "2a", 0.8782, 0, 0.6884], ["O", "4b", 0.2375, 0.3616, 0.2355], ["O", "4b", 0.2663, 0.148, 0.7811]], "relaxed_in": "r²SCAN+U (U = 1 eV on Cr)", "starting_structure": "a calculated one from the Open Quantum Materials Database"}, "values": {"electronic_permittivity": 3.04, "refractive_index": 1.74, "principal_refractive_indices": [1.727, 1.732, 1.769], "birefringence": 0.042, "reflectance_below_the_gap": 0.073, "electronic_polarisability_Å3_per_formula_unit": 14.7, "electronic_permittivity_tensor": [[3.12, 0, 0.04], [0, 3.0, 0], [0.04, 0, 3.0]], "born_charges_e": [{"site": "Ca", "mean": 2.62, "tensor": [[2.55, -0.14, 0.14], [-0.49, 2.7, -0.06], [0.13, -0.31, 2.62]]}, {"site": "Cr", "mean": 4.0, "tensor": [[4.11, 0, 0.28], [0, 4.34, 0], [0.28, 0, 3.55]]}, {"site": "P", "mean": 4.02, "tensor": [[4.95, 0, -0.44], [0, 3.53, 0], [-0.1, 0, 3.59]]}, {"site": "O1", "mean": -1.87, "tensor": [[-1.56, 0, -1.14], [0, -1.23, 0], [-1.13, 0, -2.82]]}, {"site": "O2", "mean": -2.13, "tensor": [[-4.5, 0, 0.96], [0, -0.89, 0], [0.76, 0, -1.0]]}, {"site": "O3", "mean": -1.85, "tensor": [[-1.98, 0, -0.79], [0, -1.42, 0], [-0.54, 0, -2.15]]}, {"site": "O4", "mean": -1.83, "tensor": [[-1.7, 0.26, 0.27], [0.05, -2.15, -0.66], [0.07, -0.71, -1.65]]}, {"site": "O5", "mean": -1.88, "tensor": [[-1.37, 0.15, 0.15], [0.25, -2.72, -1.28], [0.16, -1.2, -1.55]]}]}, "ground_state": {"method": "r²SCAN+U", "program": "dft", "energy_above_hull_meV_per_atom": 98, "magnetic_order": "ferromagnetic", "kind_of_order_is_decided_in_this_method": false}, "notes_on_the_results": {"notes": ["Where the gap without exact exchange is narrow or closed, as it is here, HSE06's electronic permittivity can be far off.", "The remaining notes are on the crystal's structure and ground state.", "The magnetic order is undecided, since the lowest states are too close to rank with confidence.", "The gap depends on the order: in r²SCAN+U and on the same k-points, another state, with opposed spins and no net moment, has a gap that is 0.24 eV wider.", "In our tests on oxides of tetravalent or pentavalent Cr, so narrow a gap in r²SCAN with a U was typically a quarter of HSE06's. So it may be several times too narrow, though the only one that we could set against measurement was too wide."]}, "run_times": {"this_property": ["HSE06 single point (11 atoms, 48 k-points, spin-polarised): 2.9 min on 16 vCPUs (Intel Xeon).", "HSE06 DFPT permittivity and Born charges with their ground state (11 atoms, 48 k-points, further k-points of its own for the field's response, spin-polarised): 2.7 min on 32 vCPUs (Intel Xeon).", "Together these used 2.2 vCPU-hours."]}}